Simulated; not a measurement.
{"formula": "Bi24V2O41", "space_group": "P222", "property": "electric field gradients and quadrupole couplings", "method": {"name": "r²SCAN", "program": "dft", "known_error": "In our tests on 74 crystals, 83 quadrupole couplings of various elements lay typically 10% from the measured ones, and within 25% four times in five, though small ones can be far off."}, "notes": ["The gradients are for atoms at rest. Vzz is the tensor's principal value of largest size. A coupling is the size of eQVzz/h, for the isotope's tabulated quadrupole moment Q (Stone, IAEA, INDC(NDS)-0833, 2021, and for Bi arXiv:2503.19488). A site's number counts its element's sites in the structure's order. The gradients are calculated with harder PAW data than usual, which can change the gradients at elements other than Bi by about a tenth.", "Spin–orbit coupling is left out, which can move the gradients at and beside Bi. In our tests it moved some heavy elements' by next to nothing, and Bi's in Bi₂Se₃ by over half.", "The remaining notes are on the crystal's structure and ground state.", "With spin–orbit coupling a gap in r²SCAN is usually too narrow, so it needn't be nearer the real one than the gap without."], "caution": "Some of these results are doubtful; see the notes after them.", "values": {"sites": {"Bi1": {"Vzz_1e21_V_per_m2": -56.9, "asymmetry": 0.21, "Vzz_axis": "at 33° to its shortest bond (to O)", "isotope": "209Bi", "quadrupole_coupling_size_MHz": 580, "highest_NQR_line_MHz": 96.3}, "Bi2": {"Vzz_1e21_V_per_m2": -59.3, "asymmetry": 0.1, "Vzz_axis": "at 31° to its shortest bond (to O)", "isotope": "209Bi", "quadrupole_coupling_size_MHz": 605, "highest_NQR_line_MHz": 101}, "Bi3": {"Vzz_1e21_V_per_m2": -59.2, "asymmetry": 0.2, "Vzz_axis": "at 30° to its shortest bond (to O)", "isotope": "209Bi", "quadrupole_coupling_size_MHz": 604, "highest_NQR_line_MHz": 100}, "Bi4": {"Vzz_1e21_V_per_m2": -55.5, "asymmetry": 0.69, "Vzz_axis": "at 34° to its shortest bond (to O)", "isotope": "209Bi", "quadrupole_coupling_size_MHz": 566, "highest_NQR_line_MHz": 90.7}, "Bi5": {"Vzz_1e21_V_per_m2": 39.6, "asymmetry": 0.54, "Vzz_axis": "at 82° to its shortest bond (to O)", "isotope": "209Bi", "quadrupole_coupling_size_MHz": 404, "highest_NQR_line_MHz": 65.8}, "Bi6": {"Vzz_1e21_V_per_m2": -54.8, "asymmetry": 0.23, "Vzz_axis": "at 33° to its shortest bond (to O)", "isotope": "209Bi", "quadrupole_coupling_size_MHz": 559, "highest_NQR_line_MHz": 92.7}, "V1": {"Vzz_1e21_V_per_m2": -1.35, "asymmetry": 0.12, "isotope": "51V", "quadrupole_coupling_size_MHz": 1.7, "highest_NQR_line_MHz": 0.364}, "V2": {"Vzz_1e21_V_per_m2": -0.85, "asymmetry": 0.82, "isotope": "51V", "quadrupole_coupling_size_MHz": 1.07, "highest_NQR_line_MHz": 0.213}, "O1": {"Vzz_1e21_V_per_m2": -6.12, "asymmetry": 0.08, "isotope": "17O", "quadrupole_coupling_size_MHz": 3.79, "highest_NQR_line_MHz": 1.14}, "O2": {"Vzz_1e21_V_per_m2": 6.25, "asymmetry": 0.8, "isotope": "17O", "quadrupole_coupling_size_MHz": 3.87, "highest_NQR_line_MHz": 1.06}, "O3": {"Vzz_1e21_V_per_m2": -0.86, "asymmetry": 0.62, "isotope": "17O", "quadrupole_coupling_size_MHz": 0.533, "highest_NQR_line_MHz": 0.15}, "O4": {"Vzz_1e21_V_per_m2": 5.83, "asymmetry": 0.95, "isotope": "17O", "quadrupole_coupling_size_MHz": 3.61, "highest_NQR_line_MHz": 0.963}, "O5": {"Vzz_1e21_V_per_m2": -6.01, "asymmetry": 0.51, "isotope": "17O", "quadrupole_coupling_size_MHz": 3.72, "highest_NQR_line_MHz": 1.07}, "O6": {"Vzz_1e21_V_per_m2": 6.34, "asymmetry": 0.74, "isotope": "17O", "quadrupole_coupling_size_MHz": 3.93, "highest_NQR_line_MHz": 1.08}, "O7": {"Vzz_1e21_V_per_m2": -4.47, "asymmetry": 0.85, "isotope": "17O", "quadrupole_coupling_size_MHz": 2.77, "highest_NQR_line_MHz": 0.75}, "O8": {"Vzz_1e21_V_per_m2": -6.29, "asymmetry": 0.28, "isotope": "17O", "quadrupole_coupling_size_MHz": 3.89, "highest_NQR_line_MHz": 1.15}, "O9": {"Vzz_1e21_V_per_m2": 6.47, "asymmetry": 0.8, "isotope": "17O", "quadrupole_coupling_size_MHz": 4.0, "highest_NQR_line_MHz": 1.09}, "O10": {"Vzz_1e21_V_per_m2": -0.71, "asymmetry": 0.99, "isotope": "17O", "quadrupole_coupling_size_MHz": 0.441, "highest_NQR_line_MHz": 0.117}, "O11": {"Vzz_1e21_V_per_m2": -5.85, "asymmetry": 0.99, "isotope": "17O", "quadrupole_coupling_size_MHz": 3.62, "highest_NQR_line_MHz": 0.959}}}, "structure": {"cell": {"a": 10.271, "b": 10.265, "c": 10.322}, "sites": [["Bi", "4u", 0.0288, 0.3191, 0.8233], ["Bi", "4u", 0.1763, 0.0274, 0.6769], ["Bi", "4u", 0.1788, 0.3234, 0.4719], ["Bi", "4u", 0.3217, 0.4812, 0.1696], ["Bi", "4u", 0.3359, 0.1663, 0.9817], ["Bi", "4u", 0.4745, 0.1791, 0.3214], ["V", "1a", 0, 0, 0], ["V", "1h", 0.5, 0.5, 0.5], ["O", "1b", 0.5, 0, 0], ["O", "4u", 0.0079, 0.2563, 0.3662], ["O", "4u", 0.0951, 0.0959, 0.0983], ["O", "4u", 0.1333, 0.4917, 0.7586], ["O", "4u", 0.2032, 0.2, 0.796], ["O", "4u", 0.2443, 0.1344, 0.5073], ["O", "4u", 0.2632, 0.3692, 0.0038], ["O", "4u", 0.2993, 0.2998, 0.2986], ["O", "4u", 0.3655, 0.0082, 0.2609], ["O", "4u", 0.4033, 0.402, 0.5946], ["O", "4u", 0.4962, 0.2479, 0.8679]], "relaxed_in": "r²SCAN", "starting_structure": "a calculated one from the Materials Project"}, "ground_state": {"method": "r²SCAN", "program": "dft", "energy_above_hull_meV_per_atom": 0, "magnetic_order": "none"}, "notes_on_the_results": {"notes": ["By Löwdin's projections, Bi1's p orbital along the axis of Vzz holds 0.70 electrons, and the two across it 0.52 each on average; Bi2's p orbital along the axis of Vzz holds 0.70 electrons, and the two across it 0.53 each on average; Bi3's p orbital along the axis of Vzz holds 0.70 electrons, and the two across it 0.52 each on average. These counts move charge from anions to cations, so they compare only between sites with like neighbours, and to about 0.03 electron. In our tests an imbalance of under 0.2 electron followed the gradient poorly.", "Where the asymmetry is near 1, Vzz's sign and axis say little.", "The remaining notes are on the crystal's structure and ground state.", "The ground state's band edges weren't searched for again with spin–orbit coupling, so its gap with that may be too wide.", "Without spin–orbit coupling, a wide gap in r²SCAN of an oxide of Bi is typically within about 10% of the measured edge of absorption."]}, "run_times": {"this_property": ["r²SCAN single point with electric field gradients (67 atoms, 36 k-points, 800 eV cutoff): 5.0 min on 16 vCPUs (AMD EPYC).", "r²SCAN single point (67 atoms, 36 k-points): 2.0 min on 16 vCPUs (AMD EPYC).", "Together these used 1.9 vCPU-hours."]}}